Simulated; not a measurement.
{"formula": "AlTe", "space_group": "C2/m", "property": "one free layer's structure and bands, and the energy to peel it off the crystal", "method": {"name": "r²SCAN+rVV10, with HSE06 for the gap that is marked so", "program": "dft", "known_error": "In our tests its exfoliation energies lay within the wide scatter of measurements for three crystals and 35% under the one measurement for a fourth, the gaps of 11 monolayers were on average a fifth narrower than tunnelling spectra give on a substrate (which itself narrows them), and the ionisation energies of three dichalcogenides were within 0.15 eV of the usual values on a substrate, so that with the narrow gaps their affinities came out 0.4 to 0.6 eV too large, while wide-gap BN's ionisation energy was 1.5 eV too small. Those tests were all without HSE06."}, "notes": ["Here k is in the reciprocal vectors of the layer's cell.", "The layer's other figures leave out spin–orbit coupling.", "The shortest contact between the crystal's layers is Te–Te.", "The layer was relaxed with about 14 Å of vacuum between its images, keeping its symmetry, and wasn't tested for distortions or unstable vibrations. Its cell is converged to about 0.3% by its stress, with any steps made between relaxations in fixed cells.", "The space group and the ground state are the bulk crystal's, as are the sizes of the errors in the later notes, though their warnings about the method hold for the layer too.", "The remaining notes are on the crystal's structure and ground state.", "The gap in r²SCAN+rVV10 is typically 20 to 30% too narrow, by our tests."], "caution": "Some of these results are doubtful; see the notes after them.", "structure": {"free_layer": {"layer_group_in_its_standard_setting": "c2/m11", "cell": {"a": 4.087, "b": 11.982, "gamma": 99.82}, "columns": ["element", "x", "y", "height_Å"], "atoms": [["Al", 0.6872, 0.3743, -1.452], ["Al", 0.316, 0.632, -1.091], ["Al", 0.0517, 0.1035, -0.352], ["Al", 0.9483, 0.8965, 0.352], ["Al", 0.684, 0.368, 1.091], ["Al", 0.3129, 0.6257, 1.452], ["Te", 0.2308, 0.4616, -2.833], ["Te", 0.5765, 0.153, -1.992], ["Te", 0.8823, 0.7646, -1.841], ["Te", 0.1177, 0.2354, 1.841], ["Te", 0.4235, 0.847, 1.992], ["Te", 0.7692, 0.5384, 2.833]], "relaxed_in": "r²SCAN+rVV10"}, "bulk_crystal": {"cell": {"a": 17.989, "b": 4.093, "c": 10.701, "beta": 106.44}, "sites": [["Al", "4i", 0.0656, 0, 0.0864], ["Al", "4i", 0.255, 0, 0.6962], ["Al", "4i", 0.3592, 0, 0.5782], ["Te", "4i", 0.0451, 0, 0.3265], ["Te", "4i", 0.3432, 0, 0.3234], ["Te", "4i", 0.344, 0, 0.9431]], "relaxed_in": "r²SCAN+rVV10", "starting_structure": "a calculated one from the Alexandria database"}}, "values": {"exfoliation_energy_meV_per_Å2": 13.3, "exfoliation_energy_meV_per_atom": 54, "layer_band_gap_eV": 2.14, "layer_gap_is_direct": false, "layer_least_direct_gap_eV": 2.27, "layer_valence_top_at": "k = (0, 0.5)", "layer_conduction_bottom_at": "a point near k = (0.35, 0.33)", "layer_band_gap_hse06_eV": 2.51, "layer_band_gap_with_spin_orbit_eV": 2.09, "layer_ionisation_energy_eV": 5.22, "layer_electron_affinity_eV": 3.08, "layer_magnetic_order": "none", "layer_thickness_between_outermost_nuclei_Å": 5.67, "layer_strain_when_freed_percent": {"least": -0.5, "greatest": -0.2}, "layer_spacing_in_the_crystal_Å": 7.78, "shortest_contact_between_layers_Å": 4.07}, "ground_state": {"method": "r²SCAN+rVV10", "program": "dft", "energy_above_hull_meV_per_atom": 3, "magnetic_order": "none"}, "notes_on_the_results": {"notes": ["Where the edges lie is less sure than the gap, since other valleys may come close.", "In HSE06, by the DFT code, at the same positions and without spin–orbit coupling, the layer's gap is 2.51 eV, indirect by 0.11 eV. The crystal's gap in HSE06 is 2.15 eV.", "In the DFT code's r²SCAN+rVV10, the layer's gap is 2.09 eV with spin–orbit coupling and 2.14 eV without.", "The remaining notes are on the crystal's structure and ground state.", "An estimate puts this formula's other structure higher. It rests on a stored DFT result in the DFT code's r²SCAN, shifted by a fit to the scale of the DFT code's r²SCAN+rVV10. Only the shift depends on a structure that a learned potential relaxed."]}, "run_times": {"this_property": ["r²SCAN+rVV10 single point, 6 runs (12 atoms): from 12 s (12 k-points, cell with vacuum) to 19 s (48 k-points) on 4 vCPUs (AMD EPYC), summing to 94 s.", "r²SCAN+rVV10 single point, 7 runs (12 atoms, 48 k-points): 6 to 11 s each on 16 vCPUs (AMD EPYC), summing to 52 s.", "r²SCAN+rVV10 relaxation in a fixed cell, 4 runs (12 atoms, 12 k-points, cell with vacuum): from 10 s (4 steps) to 13 s (5 steps) on 16 vCPUs (AMD EPYC), summing to 47 s.", "r²SCAN+rVV10 single point with band energies, 6 runs (12 atoms, 12 k-points): from 8 s (bands at 21 k-points, cell with vacuum) to 20 s (bands at 36 k-points) on 16 vCPUs (AMD EPYC), summing to 81 s.", "HSE06 single point with band energies (12 atoms, 12 k-points, bands at 3 k-points, cell with vacuum): 26 s on 32 vCPUs (AMD EPYC).", "HSE06 single point with band energies (12 atoms, 36 k-points, bands at 5 k-points): 35 s on 16 vCPUs (AMD EPYC).", "r²SCAN+rVV10+SOC single point with band energies (12 atoms, 12 k-points, bands at 11 k-points, cell with vacuum): 21 s on 16 vCPUs (AMD EPYC).", "Together these used 83 vCPU-minutes."]}}